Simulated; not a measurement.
{"formula": "BaPdTe", "space_group": "I4_1md", "property": "Seebeck coefficient against doping and temperature", "of": {"carriers": "holes"}, "method": {"name": "Boltzmann equation at a constant relaxation time, on HSE06's bands with spin–orbit coupling, as our own script fitted them to its levels and r²SCAN's", "program": "The DFT code and BoltzTraP2 26.3.1", "known_error": "In our tests on 16 doped crystals with gaps under 1 eV in r²SCAN, it missed 66 measured coefficients by 20 μV/K in the median, and nine in ten by under 70. Our checks add no k-points between the lines that a note describes, so a value can occasionally be off by several times what they show, above all where many bands cross near an edge, as in a supercell."}, "notes": ["Each mass is that of one parabolic band with as many holes and the same conductivity or Seebeck coefficient. Those are of the holes alone, and count the undoped crystal's own among them.", "The values without an axis are for grains of all orientations side by side.", "While one sign of carrier conducts, the coefficient depends on how the relaxation time changes with energy, and not on its length. The second set of values has scattering in proportion to the density of states, which in doped crystals missed measurements by more, nearly always falling short, and sometimes had the wrong sign.", "The highest power factor is sought among the dopings of 10¹⁷ to 10²¹ per cm³ that give the coefficient the carriers' own sign, and leave the Fermi level within 0.5 eV of the gap.", "Doping only moves the Fermi level in the static crystal's bands, which is crude at 10²¹ per cm³. Phonon drag and polarons are left out, and whether the crystal can be so doped or so heated isn't calculated.", "The remaining notes are on the crystal's structure and ground state.", "Without spin–orbit coupling, a narrow gap in r²SCAN+rVV10 of a compound of Sb, Te, Hg or Tl can be too wide as well as too narrow."], "caution": "Some of these results are doubtful; see the notes after them.", "structure": {"cell": {"a": 4.625, "c": 16.292}, "sites": [["Ba", "4a", 0, 0, 0], ["Pd", "4a", 0, 0, 0.4178], ["Te", "4a", 0, 0, 0.584]], "relaxed_in": "r²SCAN+rVV10", "starting_structure": "a calculated one from the Alexandria database"}, "values": {"net_doping_per_cm3": [1e+18, 1e+19, 1e+20, 1e+21], "seebeck_coefficient_microvolt_per_K": {"300 K": [526, null, null, 55], "600 K": [630, 433, 243, 94], "900 K": [585, 491, 298, 124]}, "seebeck_coefficient_with_scattering_by_density_of_states_microvolt_per_K": {"300 K": [490, null, null, 28], "600 K": [562, 364, null, 48], "900 K": [576, 420, 227, 72]}, "seebeck_coefficient_by_axis_microvolt_per_K": {"a": {"300 K": [null, null, null, 72], "600 K": [null, 512, 312, 122], "900 K": [551, 549, 353, 156]}, "c": {"300 K": [null, null, null, null], "600 K": [600, 403, 212, null], "900 K": [608, 455, 262, 88]}}, "conductivity_over_relaxation_time_1e18_per_ohm_m_s": {"300 K": [null, null, 6.7, 52], "600 K": [0.062, 0.62, 6.0, 49], "900 K": [0.067, 0.54, 5.3, 45]}, "conductivity_over_relaxation_time_by_axis_1e18_per_ohm_m_s": {"a": {"300 K": [null, null, null, 37], "600 K": [null, 0.25, 2.8, 36], "900 K": [0.04, 0.31, 3.1, 35]}, "c": {"300 K": [null, null, null, 82], "600 K": [0.14, 1.3, 12, 74], "900 K": [0.12, 1.0, 9.5, 64]}}, "undoped_seebeck_coefficient_microvolt_per_K": {"600 K": 478, "900 K": 294}, "undoped_seebeck_coefficient_with_scattering_by_density_of_states_microvolt_per_K": {"600 K": 793, "900 K": 510}, "undoped_seebeck_coefficient_by_axis_microvolt_per_K": {"a": {"600 K": null, "900 K": null}, "c": {"600 K": 844, "900 K": 526}}, "undoped_conductivity_over_relaxation_time_1e18_per_ohm_m_s": {"600 K": 0.0006, "900 K": 0.034}, "undoped_conductivity_over_relaxation_time_by_axis_1e18_per_ohm_m_s": {"a": {"600 K": 0.00037, "900 K": 0.025}, "c": {"600 K": 0.0011, "900 K": 0.052}}, "undoped_carriers_of_each_sign_per_cm3": {"600 K": 7200000000000000.0, "900 K": 4.5e+17}, "fermi_level_below_the_valence_band_top_eV": {"300 K": [-0.1, -0.04, 0.04, 0.21], "600 K": [-0.26, -0.14, 0.0, 0.19], "900 K": [-0.42, -0.26, -0.07, 0.17]}, "conductivity_mass_in_electron_masses": {"300 K": [null, null, 0.42, 0.54], "600 K": [0.46, 0.46, 0.47, 0.57], "900 K": [0.52, 0.52, 0.53, 0.63]}, "seebeck_mass_in_electron_masses": {"300 K": [null, null, null, 1.8], "600 K": [1.4, 1.4, 1.5, 1.7], "900 K": [1.5, 1.5, 1.5, 1.6]}, "highest_power_factor_over_relaxation_time_1e10_W_per_m_K2_s": {"300 K": null, "600 K": 49, "900 K": 73}, "doping_at_that_power_factor_per_cm3": {"300 K": null, "600 K": 5e+20, "900 K": 6e+20}, "seebeck_coefficient_at_that_power_factor_microvolt_per_K": {"300 K": null, "600 K": 132, "900 K": 162}, "with_a_coefficient_of_at_least_100_microvolt_per_K": {"highest_power_factor_over_relaxation_time_1e10_W_per_m_K2_s": {"300 K": null}, "doping_at_that_power_factor_per_cm3": {"300 K": null}, "seebeck_coefficient_at_that_power_factor_microvolt_per_K": {"300 K": null}}, "gap_of_these_bands_eV": 1.08}, "ground_state": {"method": "r²SCAN+rVV10", "program": "dft", "energy_above_hull_meV_per_atom": 60, "magnetic_order": "none"}, "notes_on_the_results": {"notes": ["The bands are r²SCAN's, corrected by a fit to HSE06's own levels at 47 k-points. Near the edges the fit misses a point that is left out of it by about 3 meV, on average.", "The bands have a gap of 1.08 eV, against a gap of 0.61 eV in r²SCAN with spin–orbit coupling.", "Within 0.3 eV of their top, the valence bands have maxima at Γ (one valley), at a point near k = (0.38, 0, 1) (4 valleys, in one spin–orbit branch, 0.05 eV lower) and at a point near k = (0.38, 0, 1) (4 valleys, in one spin–orbit branch, 0.10 eV lower). Here k is in the reciprocal axes of the conventional cell. Valleys with a barrier of under 15 meV between them count as one. Where the coupling parts the spins, a valley that is named for a point may lie beside it. Where two bands cross, the interpolation can make the crossing look like a valley.", "The sums count the calculated bands' states within 1.2 eV of the band edges, with BoltzTraP2's limit on the Fermi function's argument (fd._FD_XMAX) set to 60. For the second set, our script finds the mean squared velocity at each energy in bins of 0.005 meV, on up to eight randomly shifted k-meshes.", "BoltzTraP2 interpolated the bands from 1,629 k-points that symmetry leaves distinct, and misses further points near the edges by about 1 meV. The crystal's lattice planes lie up to 8.1 Å apart, so each k-point near a band edge was put on a line of 12 across the zone, at right angles to those planes. As a check, the sums were repeated with lines of half as many, and with a Fourier series that is smoother from one line to the next, each time with other random shifts. That changes the given tables of Seebeck coefficients and conductivities by 5% or less, with a coefficient's size taken as at least 86 μV/K and at most 500. Any that it changes by over 5%, or doesn't give, is null, as is an axis's coefficient wherever its conductivity is. So is any mass or power factor that rests on one, or itself changes by over 10%, or whose best doping isn't settled.", "The undoped crystal's own electrons and holes change the coefficient by 10 μV/K or more up to 10¹⁸ per cm³ at 900 K, and the second set's often at heavier doping and lower temperature too. Those values hang on the gap, and on giving electrons and holes the same relaxation time.", "The undoped values hang on the gap, and the coefficient above all on the assumption that electrons and holes have the same relaxation time. At 600 K they hold only for a perfect crystal, since a real one's defects can outnumber so few carriers. At 300 K so few carriers cross the gap that they aren't given.", "The remaining notes are on the crystal's structure and ground state.", "Another structure of this formula, one from Alexandria in space group P6_3/mmc, lies 11 meV per atom below the crystal."]}, "run_times": {"this_property": ["r²SCAN single point, 2 runs (6 atoms): 8 s (75 k-points) and 12 s (243 k-points) on 4 vCPUs (AMD EPYC).", "r²SCAN single point with band energies, 2 runs (6 atoms, 147 k-points): 10 s (bands at 9 k-points) and 23 s (bands at 87 k-points) on 4 vCPUs (AMD EPYC).", "r²SCAN+SOC single point with band energies, 5 runs (6 atoms, 100 k-points): from 15 s (bands at 30 k-points) to 56 s (bands at 124 k-points) on 16 vCPUs, summing to 3.3 min.", "r²SCAN+SOC single point with band energies (6 atoms, 100 k-points, bands at 6 k-points): 31 s on 4 vCPUs (Intel Xeon).", "Gaussian-process model of a hybrid's correction to the bands, 3 runs: 2 s each on 4 vCPUs (AMD EPYC), summing to 6 s.", "HSE06+SOC single point with band energies, 2 runs (6 atoms, 25 k-points, light settings): 69 s (bands at 18 k-points) and 2.5 min (bands at 23 k-points) on 16 vCPUs (Intel Xeon).", "r²SCAN+SOC single point with band energies, 8 runs (6 atoms, 100 k-points, bands at 147 k-points): 63 to 78 s each on 16 vCPUs (Intel Xeon), summing to 9.4 min.", "BoltzTraP2, band interpolation and Boltzmann transport, 3 runs (6 atoms, 12 bands): from 27 s to 53 s (both of those: 1,629 irreducible k-points) on 4 vCPUs (AMD EPYC), summing to 2.1 min.", "BoltzTraP2, band interpolation and search for valleys (6 atoms, 12 bands, 459 irreducible k-points): 15 s on 4 vCPUs (AMD EPYC).", "Together these used 4.6 vCPU-hours."]}}